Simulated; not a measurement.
{"formula": "SrSiF", "space_group": "R-3m", "property": "band gap under pressure", "method": {"name": "r²SCAN, from cells of slightly less and more volume with the shape and atoms relaxed, at 0 K", "program": "dft", "known_error": "In our tests of r²SCAN on nine mostly stiff crystals without moments, the gap's dE/d ln V was on average 1.0 eV from the measured one and its dE/dP 7 meV per GPa, though a soft crystal's error per GPa can be many times that."}, "structure": {"cell": {"a": 3.997, "c": 26.11}, "sites": [["Sr", "6c", 0, 0, 0.1009], ["Si", "6c", 0, 0, 0.3498], ["F", "6c", 0, 0, 0.1975]], "relaxed_in": "r²SCAN", "starting_structure": "a calculated one from the Alexandria database"}, "values": {"gap_slope_with_pressure_meV_per_GPa": -38.6, "gap_slope_with_log_volume_eV": 2.49, "least_direct_gap_slope_with_log_volume_eV": -3.03, "hydrostatic_bulk_modulus_GPa": 64.6}, "ground_state": {"method": "r²SCAN", "program": "dft", "energy_above_hull_meV_per_atom": 42, "band_gap_eV": 0.52, "magnetic_order": "none"}, "notes_on_the_results": {"notes": ["With 2% less and more volume (steps of 0.02 in ln V), and the shape and atoms relaxed, the pressure changes by +1.35 and −1.24 GPa, which is a bulk modulus of 64.6 GPa. Each 1% of volume changes a by 0.29% and c by 0.42%.", "The r²SCAN gap changes by −50 meV when squeezed and by +50 meV when stretched, so dE/d ln V is 2.49 eV and dE/dP is −38.6 meV per GPa.", "The least direct gap changes by +59 meV when squeezed and by −63 meV when stretched, so its dE/d ln V is −3.03 eV and its dE/dP is 46.9 meV per GPa.", "The remaining notes are on the crystal's structure and ground state.", "At its size, the gap in r²SCAN is typically 20 to 40% too narrow, by our tests, and can be under half the real one."]}, "run_times": {"this_property": ["r²SCAN relaxation in a fixed cell, 5 runs (6 atoms, 392 k-points): from 9 s (1 step) to 15 s (4 steps) on 4 vCPUs (AMD EPYC), summing to 62 s.", "r²SCAN single point with band energies, 3 runs (6 atoms, 242 k-points): from 7 s (bands at 28 k-points) to 9 s (bands at 39 k-points) on 4 vCPUs (AMD EPYC), summing to 23 s.", "Together these used 5.7 vCPU-minutes."]}}